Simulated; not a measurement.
{"formula": "NiO2", "space_group": "P-3m1", "property": "large polarons", "method": {"name": "r²SCAN+U+rVV10 (U = 2.4 eV on Ni), by Fröhlich's model and Feynman's solution of it, from the band masses, the Born charges and the vibrations at Γ, with the response to a field in r²SCAN+U (U = 2.4 eV on Ni)", "program": "dft", "known_error": "In our tests on six simple semiconductors and halides, the electrons' coupling lay within 20% of the value that follows from measurements in five (listed by Devreese, arXiv:cond-mat/0004497) and was half of it in CuCl (whose measured phonon we took from memory), and holes, edges of d or f bands and compounds of Pb, Bi or Po weren't tested."}, "notes": ["Masses are in electron masses, at the polar phonons' energy from each band edge, and α is the Fröhlich coupling. The model leaves out short-range forces, which can trap a carrier whatever its α.", "Here k is in the reciprocal vectors of the cell that is given.", "The remaining notes are on the crystal's structure and ground state.", "In a compound of low-spin Fe, Co or Ni without moments, the gap in r²SCAN+U+rVV10 can be too wide as well as too narrow."], "caution": "Some of these results are doubtful; see the notes after them.", "structure": {"cell": {"a": 2.77, "c": 4.35}, "sites": [["Ni", "1a", 0, 0, 0], ["O", "2d", "1/3", "2/3", 0.2171]], "relaxed_in": "r²SCAN+U+rVV10 (U = 2.4 eV on Ni)", "starting_structure": "a guess, made by putting other elements into another crystal's structure, and relaxing or resizing it with learned potentials"}, "values": {"electron_frohlich_coupling": 0.264, "electron_polaron_binding_meV": 22, "electron_polaron_mass_m_e": 0.97, "hole_frohlich_coupling": 0.505, "hole_polaron_binding_meV": 43, "hole_polaron_mass_m_e": 3.3, "mean_longitudinal_polar_phonon_meV": 85}, "ground_state": {"method": "r²SCAN+U+rVV10", "program": "dft", "energy_above_hull_meV_per_atom": 156, "magnetic_order": "none"}, "notes_on_the_results": {"notes": ["ε∞ is 9.81 and ε₀ is 12.8, and 1/ε∞ − 1/ε₀, as a mean over directions, is 0.0221. The longitudinal polar modes that screen most lie at about 84 meV.", "Electrons, at a point near k = (0, 0.29, 0.32): the conductivity mass is 0.92, and α uses ⟨√m⟩² = 0.89. Summed over the polar modes, α is 0.26, and with a mean phonon of 84 meV the length √(ħ/2mω) is 7.1 Å. The polaron is bound by 22.4 meV, and its mass is 0.97.", "Holes, at a point near k = (0.01, 0.16, 0.1): the conductivity mass is 2.9, and α uses ⟨√m⟩² = 3.2. Summed over the polar modes, α is 0.50, and with a mean phonon of 85 meV the length √(ħ/2mω) is 3.7 Å. The polaron is bound by 43.0 meV, and its mass is 3.3. With the band's anisotropy, the coupling adds to the polaron's mass, to first order, as α = 0.60 would in a round band. By direction and band, the masses run from about 1.1 to 6.6 or more, so one mass stands for them only roughly. So heavy a carrier, with so short a length, may really be a small polaron, which this model doesn't describe. Many carriers would lie further from the edge than the band was followed, so the conductivity mass and the polaron's mass are rough. At 0.59 Å⁻¹ from this edge the band is still within 0.01 eV of it, so these carriers' values are rough.", "Each band within 0.12 eV of an edge is calculated out to 0.4 Å⁻¹ from it, and interpolated smoothly between the calculated directions. The conductivity mass is from the carriers' mean squared speed in those bands, by Boltzmann's weights. Their kT is set to two fifths of the phonons' energy, so that a parabolic band's current would be carried at that energy.", "For the coupling and the range of masses, a band is taken as a parabola in each direction, which understates α and the polaron's mass where it flattens further out. Where it doesn't reach the phonons' energy, the parabola is fitted where it comes nearest to that, and is rough. In the coupling, a split-off band counts by its Boltzmann factor at 300 K, or is left out if it's over 0.04 eV away and flat in some direction. A polaron's mass is the conductivity mass times the factor that Feynman's whole solution gives for the ellipsoid that best fits its band.", "With so narrow a calculated gap, ε∞ and a light band's mass can be far off, and the polarons' values with them.", "The remaining notes are on the crystal's structure and ground state.", "The crystal's relaxation began in space group C2/m with 3 atoms in the primitive cell, and ended within 0.03 Å of the higher symmetry of space group P-3m1."]}, "run_times": {"this_property": ["r²SCAN+U+rVV10 finite-difference Γ-point phonons with their ground state (3 atoms, 480 k-points): 85 s on 16 vCPUs (AMD EPYC).", "r²SCAN+U DFPT permittivity and Born charges with their ground state (3 atoms, 480 k-points, 3,840-point k-mesh for the field's response in a reduced basis, 7,040-point k-mesh for the sum of the electric susceptibility): 5.6 min on 4 vCPUs (AMD EPYC).", "r²SCAN+U+rVV10 single point with band energies, 8 runs (3 atoms, 1,280 k-points): from 7 s (bands at 1 k-point) to 10 s (bands at 393 k-points) on 4 vCPUs, summing to 64 s.", "Together these used 49 vCPU-minutes."]}}